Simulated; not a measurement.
{"formula": "BaZn9Al4", "space_group": "I4/mcm", "property": "plasma frequency and Fermi velocity", "method": {"name": "r²SCAN", "program": "The DFT code and BoltzTraP2 26.3.1", "known_error": "In our tests on 28 metals, its plasma frequencies missed the measured ones by 13% in the median and were mostly too high, most of all in the magnets Fe and FeSn, at 1.7 and 2.6 times the measured."}, "notes": ["BoltzTraP2 interpolated the bands from 5566 irreducible k-points. The sums over the Fermi surface are at 300 K, without spin–orbit coupling. The plasma frequency is Drude's, unscreened. All electrons are taken to have one mean free path λ, which isn't calculated. Correlations that make electrons heavier are left out."], "structure": {"cell": {"a": 8.812, "c": 12.27}, "sites": [["Ba", "4a", 0, 0, 0.25], ["Zn", "4d", 0, 0.5, 0], ["Zn", "16k", 0.0535, 0.201, 0], ["Zn", "16l", 0.1183, 0.6183, 0.3237], ["Al", "16l", 0.1788, 0.6788, 0.1199]], "relaxed_in": "r²SCAN", "starting_structure": "a calculated one from the Alexandria database"}, "values": {"plasma_frequency_eV": 4.51, "rms_fermi_velocity_1e5_m_per_s": 7.36, "resistivity_times_mean_free_path_1e-16_ohm_m2": 19.2, "lowest_plasma_frequency_eV": 4.3, "highest_plasma_frequency_eV": 4.62, "resistivity_times_mean_free_path_along_best_axis_1e-16_ohm_m2": 18.3, "resistivity_times_mean_free_path_along_worst_axis_1e-16_ohm_m2": 21.2}, "ground_state": {"method": "r²SCAN", "program": "dft", "energy_above_hull_meV_per_atom": 28, "magnetic_order": "none"}, "notes_on_the_results": {"notes": ["The plasma frequency is 4.62 eV in the ab plane and 4.30 along c, with a root mean square of 4.51. On their own k-mesh, these sums have 0.25 states per eV and atom at the Fermi level.", "The resistivity times λ is 18.3 × 10⁻¹⁶ Ω m² in the ab plane and 21.2 along c, with a harmonic mean of 19.2."]}, "run_times": {"this_property": ["r²SCAN single point with band energies, 17 runs (28 atoms, 5×5×5 k-mesh): from 11 s (bands at 27 k-points) to 3.3 min (bands at 1,392 k-points) on 16 vCPUs, summing to 24 min.", "BoltzTraP2, band interpolation and Boltzmann transport, 6 runs (28 atoms, 7 bands): from 4 s (27 irreducible k-points) to 47 s (1,992 irreducible k-points) on 4 vCPUs (AMD EPYC), summing to 82 s.", "BoltzTraP2, band interpolation and Boltzmann transport (28 atoms, 7 bands, 5,566 irreducible k-points): 2.6 min on 32 vCPUs (Intel Xeon).", "Together these used 7.9 vCPU-hours."]}}